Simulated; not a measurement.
{"formula": "LaCo6Si6", "space_group": "P6/mmm", "property": "relaxed structure and formation energy", "method": {"name": "r²SCAN", "program": "dft", "known_error": "On alloys and other crystals with few anions or none in our tests, it missed measured formation enthalpies by 0.05 eV per atom and volumes by 1.5% on average. Its competing phases and elements may have used any of our builds. Put on one zero, their energies agreed within 0.13 meV per atom in nine of ten, but about one magnetic run in fifty ended in another state."}, "notes": ["A learned potential took the relaxation's first steps, and DFT finished it. No distortion of lower symmetry was looked for, except any that an order of spins or orbitals brings, so the crystal may be unstable against one.", "The hull is built from a list of measured and predicted phases of these elements, in the same method. Most of those were relaxed by a learned potential and then loosely by DFT, which in a few left the potential's cell as it was.", "In our tests the cohesive energies of 22 transition metals missed by 0.4 eV per atom on average, and a compound carries its elements' errors in proportion.", "The states at the Fermi level are averaged over about 0.1 eV.", "A label such as Si1 counts that element's sites, in the structure's order.", "The formation energy is relative to double hcp La, ferromagnetic fcc Co (lower in r²SCAN than its usual form) and diamond Si.", "Our list of phases has no other structure of this formula, so none was compared.", "r²SCAN puts the magnetic metals Cr, Fe and Co too low in energy beside many of their compounds, so one that has been made can seem unstable, most of all where that element is among its competing phases. In our tests, the formation energies of CoSb, Co₂P, Zr₂Co, HfCo₂, FeGe, FeSi and Cr₃Si lay about 0.1 to 0.2 eV per atom above measured ones, but those of Pt's alloys with Cr or Fe (CrPt₃, FePt, FePt₃ and Fe₃Pt) lay about as far below."], "structure": {"cell": {"a": 4.97, "c": 7.651}, "sites": [["La", "1a", 0, 0, 0], ["Co", "6i", 0.5, 0, 0.2567], ["Si", "2c", "1/3", "2/3", 0], ["Si", "2d", "1/3", "2/3", 0.5], ["Si", "2e", 0, 0, 0.3524]], "relaxed_in": "r²SCAN", "before_relaxation": {"source": "a guess, made by putting other elements into a known structure and scaling its cell", "space_group": "P6/mmm", "cell": {"a": 4.974, "c": 7.714}, "sites": [["La", "1a", 0, 0, 0], ["Co", "6i", 0.5, 0, 0.2497], ["Si", "2c", "1/3", "2/3", 0], ["Si", "2d", "1/3", "2/3", 0.5], ["Si", "2e", 0, 0, 0.3436]]}}, "values": {"formation_energy_eV_per_atom": -0.287, "energy_above_hull_meV_per_atom": 259, "cohesive_energy_eV_per_atom": 4.93, "band_gap_eV": 0.0, "states_at_fermi_level_per_eV_per_atom": 0.34, "unenhanced_sommerfeld_coefficient_mJ_per_K2_per_mol_of_atoms": 0.79, "density_g_per_cm3": 6.71, "volume_Å3_per_atom": 12.59, "magnetic_order": "none", "dimensions_of_bonding": 3, "is_polar": false, "nearest_neighbours_Å": {"Si–Si": 2.26, "Co–Si": 2.35, "La–Si": 2.7}, "neighbours": {"La": "8 Si (2 at 2.70 and 6 at 2.87 Å) and 12 Co at 3.17 Å", "Co": "6 Si (2 at 2.35, 2 at 2.43 and 2 at 2.59 Å), 4 Co at 2.49 Å and 2 La at 3.17 Å", "Si1": "6 Co at 2.43 Å, 3 La at 2.87 Å and 3 Si at 2.87 Å", "Si2": "6 Co at 2.35 Å", "Si3": "1 Si at 2.26 Å, 6 Co at 2.59 Å and 1 La at 2.70 Å"}, "lowest_mixture_of_other_formulas": [{"formula": "CoSi", "space_group": "P2_13", "share_of_atoms": 0.615, "formation_energy_eV_per_atom": -0.479, "structure_is_from": "the Materials Project"}, {"formula": "LaCo2Si2", "space_group": "I4/mmm", "share_of_atoms": 0.385, "formation_energy_eV_per_atom": -0.653, "structure_is_from": "the Materials Project"}], "energy_above_that_mixture_meV_per_atom": 259}, "notes_on_the_results": {"notes": ["No lower state came from starting with parallel or opposed spins."]}, "run_times": {"relaxation_and_ground_state": ["The learned potential PET-OMat, first guess at the structure, which DFT may not use (13 atoms): 10 s on 4 vCPUs (AMD EPYC).", "r²SCAN single point, 7 runs (13 atoms): from 8 s (245 k-points, light settings) to 25 s (245 k-points, spin-polarised, light settings) on 4 vCPUs (Intel Xeon), summing to 99 s.", "r²SCAN single point, 4 runs (spin-polarised, light settings): from 6 s to 13 s (both of those: 26 atoms, 147 k-points) on 16 vCPUs, summing to 41 s.", "r²SCAN relaxation (13 atoms, 320 k-points, 5 steps): 6 s on 16 vCPUs (AMD EPYC).", "r²SCAN single point with band energies (13 atoms, 320 k-points, bands at 129 k-points): 14 s on 16 vCPUs (Intel Xeon).", "Together these used 24 vCPU-minutes."]}}